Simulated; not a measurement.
{"formula": "Fr2Ga2Sb2O7", "space_group": "P-3m1", "property": "electric field gradients and quadrupole couplings", "method": {"name": "r²SCAN", "program": "dft", "known_error": "In our tests on 74 crystals, 83 quadrupole couplings of various elements lay typically 10% from the measured ones, and within 25% four times in five, though small ones can be far off."}, "notes": ["The gradients are for atoms at rest. Vzz is the tensor's principal value of largest size. A coupling is the size of eQVzz/h, for the isotope's tabulated quadrupole moment Q (Stone, IAEA, INDC(NDS)-0833, 2021). A site's number counts its element's sites in the structure's order.", "Spin–orbit coupling is left out, which can move the gradients at and beside Sb. In our tests it moved some heavy elements' by next to nothing, and Bi's in Bi₂Se₃ by over half.", "We haven't compared a gradient at Fr with measurement, so the known error doesn't cover it.", "The remaining notes are on the crystal's structure and ground state.", "Nearly all the compounds of Fr from which the hull is built are copies of like elements' compounds, so a missing competing phase is likelier than usual.", "The gap in r²SCAN is typically 20 to 30% too narrow, by our tests."], "structure": {"cell": {"a": 5.831, "c": 9.407}, "sites": [["Fr", "2d", "1/3", "2/3", 0.3992], ["Ga", "2c", 0, 0, 0.1893], ["Sb", "2d", "1/3", "2/3", 0.8507], ["O", "1a", 0, 0, 0], ["O", "6i", 0.1708, 0.8292, 0.7369]], "relaxed_in": "r²SCAN", "starting_structure": "a guess, made by putting other elements into another crystal's structure, with its cell estimated from like compounds, by learned potentials and a fit to DFT's volumes"}, "values": {"sites": {"Fr": {"Vzz_1e21_V_per_m2": 11.3, "asymmetry": 0.0}, "Ga": {"Vzz_1e21_V_per_m2": -2.16, "asymmetry": 0.0, "isotope": "69Ga", "quadrupole_coupling_size_MHz": 8.92, "highest_NQR_line_MHz": 4.46}, "Sb": {"Vzz_1e21_V_per_m2": -31.9, "asymmetry": 0.0, "Vzz_axis": "along c", "isotope": "121Sb", "quadrupole_coupling_size_MHz": 419, "highest_NQR_line_MHz": 126}, "O1": {"Vzz_1e21_V_per_m2": 10.6, "asymmetry": 0.0, "isotope": "17O", "quadrupole_coupling_size_MHz": 6.56, "highest_NQR_line_MHz": 1.97}, "O2": {"Vzz_1e21_V_per_m2": 8.44, "asymmetry": 0.55, "isotope": "17O", "quadrupole_coupling_size_MHz": 5.22, "highest_NQR_line_MHz": 1.49}}}, "ground_state": {"method": "r²SCAN", "program": "dft", "energy_above_hull_meV_per_atom": 0, "magnetic_order": "none"}, "notes_on_the_results": {"notes": ["By Löwdin's projections, Sb's p orbital along the axis of Vzz holds 0.91 electrons, and the two across it 0.54 each on average. These counts move charge from anions to cations, so they compare only between sites with like neighbours, and to about 0.03 electron. In our tests such counts followed large changes of a gradient, but not always those of about 10%."]}, "run_times": {"this_property": ["r²SCAN single point with electric field gradients (13 atoms, 196 k-points): 32 s on 4 vCPUs (Intel Xeon).", "r²SCAN single point (13 atoms, 196 k-points): 42 s on 4 vCPUs (Intel Xeon).", "Together these used 4.9 vCPU-minutes."]}}